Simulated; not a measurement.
{"formula": "C19H20O", "space_group": "Cmc2_1", "property": "point defect", "of": {"defect": "O vacancy"}, "method": {"name": "HSE06 supercell at one k-point, with the atoms held where r²SCAN+rVV10 left them after a search in PBEsol, and corrected for its size", "program": "VASP 6.6.1, with our DFT code for the band gap and the permittivities, and pydefect 0.10.1 for the correction", "known_error": "Seven anion vacancies' levels were 0.5 eV from measured ones on average."}, "notes": ["Charges from +2 to −2 were calculated, in a supercell of 160 atoms whose images lie 12.3 Å apart. There, at one mean-value k-point, away from Γ, VASP relaxed eleven defect structures with PBEsol, and then, with r²SCAN+rVV10, the best at each charge that the defect held. A relaxation stops, often at its first step in the second functional, once it is predicted to gain under 4 meV more in the first or 8 meV in the second, and that gain is counted. One that runs out of steps may have up to 50 meV left. The size correction (after Kumagai and Oba) uses a static permittivity of 2.7 to 3.9 by axis.", "Only the nearest neighbours are listed, so longer bonds may be left out.", "The remaining notes are on the crystal's structure and ground state.", "In a crystal of molecules, the gap in r²SCAN+rVV10 was typically 35 to 45% narrower than by G₀W₀ in our tests."], "caution": "Some of these results are doubtful; see the notes after them.", "values": {"host_band_gap_eV": 4.38, "stable_charges": [1, 0, -1], "transition_levels": [{"charges": "+1/0", "above_valence_band_eV": 1.31, "below_conduction_band_eV": 3.07}, {"charges": "0/-1", "above_valence_band_eV": 4.0, "below_conduction_band_eV": 0.38}]}, "structure": {"cell": {"a": 13.526, "b": 14.812, "c": 7.113}, "sites": [["C", "4a", 0, 0.1376, 0], ["C", "4a", 0, 0.1933, 0.1802], ["C", "4a", 0, 0.1878, 0.8101], ["C", "4a", 0, 0.2919, 0.7933], ["C", "4a", 0, 0.3194, 0.5855], ["C", "8b", 0.0538, 0.394, 0.0352], ["C", "8b", 0.087, 0.3336, 0.8963], ["C", "8b", 0.092, 0.0769, 1.0014], ["C", "8b", 0.1211, 0.4402, 0.1473], ["C", "8b", 0.1871, 0.3198, 0.8663], ["C", "8b", 0.2215, 0.4259, 0.1174], ["C", "8b", 0.2546, 0.3668, 0.9782], ["H", "4a", 0, 0.147, 0.2999], ["H", "4a", 0, 0.3929, 0.5741], ["H", "8b", 0.0654, 0.2358, 0.1929], ["H", "8b", 0.0653, 0.2931, 0.5145], ["H", "8b", 0.0926, 0.0324, 0.8796], ["H", "8b", 0.0897, 0.0349, 0.127], ["H", "8b", 0.0968, 0.4861, 0.2567], ["H", "8b", 0.1603, 0.1164, 1.0032], ["H", "8b", 0.1666, 0.1427, 0.4582], ["H", "8b", 0.2129, 0.2733, 0.7588], ["H", "8b", 0.2255, 0.0387, 0.704], ["O", "4a", 0, 0.1428, 0.6672]], "relaxed_in": "r²SCAN+rVV10", "starting_structure": "a measured one from the Crystallography Open Database"}, "ground_state": {"method": "r²SCAN+rVV10", "program": "our DFT code", "energy_above_hull_meV_per_atom": 128, "magnetic_order": "none"}, "notes_on_the_results": {"notes": ["VASP then ran HSE06 on three of the defect's structures and on the perfect cell, with the atoms held. Those are the states that were stable in r²SCAN or might become so, and the hybrid hasn't tested any other charge. The valence-band top is the perfect cell's highest level, moved by r²SCAN's step from its k-point to the true top, and the gap of 4.4 eV is HSE06's by our DFT code.", "As the Fermi level rises through the gap, the defect's charge goes from +1 to 0, then −1. (+1/0) lies 1.31 eV above the valence-band top and 3.07 eV below the conduction-band bottom. (0/−1) lies 4.00 eV above the valence-band top and 0.38 eV below the conduction-band bottom.", "Counting from the valence-band top, the study from r²SCAN+rVV10's energies, in the same gap, has (+1/0) at 1.32 eV; (0/−1) at 3.61 eV.", "At a charge of 0, one H atom nearby moves 1.4 Å towards the site, and then has 1 C at 1.10 Å, while 6 other H atoms move 0.8 to 1.4 Å, and 3 atoms have between them formed 2 C–C bonds of 1.57 Å. At a charge of −1, with one unpaired electron and 71% of the atoms' spin on one C, its nearest C (at first 1.22 Å away) moves about 0.05 Å inwards. At a charge of +1, with one unpaired electron and 75% of the atoms' spin on eight C, one H atom nearby moves 1.4 Å towards the site, and then has 1 C at 1.09 Å, while 6 other H atoms move 0.8 to 1.4 Å, and 3 atoms have between them formed 2 C–C bonds of 1.60 Å.", "At a charge of 0, HSE06 leaves a force of 0.8 eV/Å, net of any in the perfect cell, on an atom, so that state might gain up to some tenths of an eV by relaxing.", "HSE06 often makes so wide a gap too narrow, by a few tenths of an eV or, in the widest, by over 2 eV, so levels may lie further from one edge or both than is given, and one just inside the true gap may be missed.", "The remaining notes are on the crystal's structure and ground state.", "Its volume ends 7% smaller than in the measured structure from which it began. The calculation leaves out thermal and zero-point expansion."]}, "run_times": {"this_property": ["Our DFT code, r²SCAN single point, 2 runs (80 atoms): 11 s (16 k-points) and 26 s (54 k-points) on 16 vCPUs (AMD EPYC).", "Our DFT code, r²SCAN single point with band energies, 3 runs (80 atoms): from 16 s (16 k-points, bands at 28 k-points) to 32 s (16 k-points, bands at 41 k-points) on 16 vCPUs, summing to 75 s.", "Our DFT code, HSE06 single point with band energies (80 atoms, 8 k-points, bands at 3 k-points): 2.8 min on 32 vCPUs (AMD EPYC).", "Our DFT code, r²SCAN DFPT Γ-point phonons, permittivity and Born charges with their ground state (80 atoms, 16 k-points, further k-points of its own for the field's response): 3.1 min on 16 vCPUs (AMD EPYC).", "pydefect, finite-size charge corrections, 15 runs: 2 to 4 s each on 4 vCPUs, summing to 36 s.", "Its runs, timed or not, include those on the perfect crystal, and the semilocal search for the defect's structures."]}}